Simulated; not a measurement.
{"material": "amorphous As₃₆Te₆₄", "family": "selector and phase-change alloys", "design": {"base": "Te", "second": "As", "second_percent": 36, "third": null, "third_percent": 0, "fourth": null, "fourth_percent": 0}, "nominal_atomic_percent": {"As": 36.0, "Te": 64.0}, "method": "One cell of this glass, which learned potentials quenched from the melt and DFT then relaxed. One cell's values scatter about the glass's. The melts were cooled under a load, which was chosen to bring six trial glasses near their measured densities. So fast a quench leaves more disorder than a real glass has, and the composition may really crystallise or unmix. VASP then calculated the cells in r²SCAN+rVV10 at one k-point, without spin. A cell counts as relaxed if no force is over 0.15 eV/Å. A learned potential proposes how the ions follow a strain or a field, and directions in which it slides are pinned. That can leave one cell's modulus a fifth too high. The moduli are Voigt's averages, an upper bound. Neighbours are counted within 0.4 Å of the sum of their covalent radii but not across four-membered rings, and their means are over the atoms. The mean bond length averages each kind of bond's median. The formation energy is from the elements' crystals and molecules, whose runs had their own cutoff and k-meshes, with no correction. The electrons' responses are plain r²SCAN's. The spectrum is of independent electrons on a finer mesh, with the empty bands raised by HSE06's shift. Tauc's line is fitted where α is 100,000 to 400,000 per cm. The index is at 1550 nm, from that spectrum alone. The index leaves out the defects' absorption, below the Tauc gap or under 0.25 eV in r²SCAN. A nearly gapless cell's index can be a fifth from the others'.", "check_against_measurements": {"summary": "Against measurements on chalcogenide films and glasses, this method's mean error, and its root-mean-square error in a change, were: density 3% low and 4% (32 cases, and 1 with no value); Young's modulus 14% low and 20% (32 cases); index 7% high and 11% (18 cases); dielectric constant κ 4% high and 24% (8 cases, and 2 with no value); Tauc gap 22% low and 29% (27 cases). Over amorphous materials of all sorts, they were 1% high and 2% for 50 bond lengths, and 1% high and 13% for 53 coordination numbers. Between like materials the Tauc gap did no better than predicting no change. There were too few cases to judge dielectric constant κ. No formation energy or thermal conductivity was compared.", "properties": {"density": {"bar": "met", "least_change_taken_as_resolved": "10%"}, "Young's modulus": {"bar": "missed, with an error in a change of 20%, against a bar of 13% and 44% for predicting no change", "least_change_taken_as_resolved": "22%"}, "refractive index": {"bar": "missed, with an error in a change of 11%, against a bar of 3.5% and 22% for predicting no change", "least_change_taken_as_resolved": "13%"}, "mean bond length": {"bar": "missed, with an error in a change of 2.7% among films, against a bar of 2% and 22% for predicting no change", "least_change_taken_as_resolved": "4%"}, "mean coordination number": {"bar": "missed, with an error in a change of 13% (15% among films), against a bar of 10% and 69% for predicting no change", "least_change_taken_as_resolved": "17%"}}, "failed": {"Tauc gap, between like materials": "an error in a change of 29%, against a bar of 9% and 24% for predicting no change"}}, "atoms_in_the_cell": {"As": 36, "Te": 64}, "density_g_per_cm3": 5.465, "youngs_modulus_gpa": 20.742, "mean_coordination": 2.44, "mean_bond_length_angstrom": 2.684, "formation_energy_ev_per_atom": 0.115, "refractive_index": 4.58, "tauc_gap_ev": 0.68, "bulk_modulus_gpa": 16.794, "shear_modulus_gpa": 8.014, "hse06_gap_between_levels_at_gamma_ev": 0.297, "failures": ["It gave no response to a field. Its gap in r²SCAN is under 0.25 eV, which is too narrow for a finite field."], "structure_from_the_learned_potential": {"cubic_cell_side_angstrom": 14.711, "positions_angstrom": {"As": [[6.484, 1.11, 4.884], [7.526, 8.198, 3.755], [1.04, 2.925, 2.767], [11.697, 12.948, 0.981], [2.495, 6.76, 8.645], [4.778, 12.361, 6.561], [5.939, 7.571, 1.928], [1.639, 5.432, 12.244], [11.005, 6.727, 4.747], [11.557, 0.648, 1.548], [7.92, 4.525, 0.521], [14.58, 3.7, 11.948], [3.155, 3.915, 10.905], [10.081, 14.006, 11.051], [10.866, 6.041, 9.995], [4.295, 6.911, 6.057], [1.15, 1.015, 9.507], [4.07, 9.3, 11.696], [4.666, 3.482, 13.699], [13.197, 10.724, 12.967], [6.348, 10.048, 12.291], [1.701, 2.055, 11.658], [8.23, 13.519, 12.625], [6.819, 7.217, 9.485], [3.64, 8.744, 4.566], [7.551, 1.293, 2.606], [10.554, 1.923, 5.086], [9.476, 7.018, 2.793], [11.907, 2.469, 13.108], [8.611, 4.716, 2.915], [2.441, 4.24, 8.558], [4.907, 13.165, 4.219], [9.503, 5.012, 8.187], [1.561, 9.402, 5.882], [13.889, 9.804, 0.476], [8.809, 0.499, 9.312]], "Te": [[13.733, 1.736, 0.116], [1.988, 12.984, 12.402], [5.039, 3.802, 7.73], [12.489, 1.942, 8.764], [8.231, 2.667, 6.068], [7.577, 7.086, 14.68], [11.343, 8.304, 8.7], [5.544, 3.794, 1.421], [13.772, 12.754, 2.577], [0.491, 2.863, 6.411], [13.696, 0.053, 10.584], [9.535, 14.511, 3.604], [11.098, 4.813, 14.107], [2.659, 11.96, 3.528], [14.421, 8.356, 3.504], [6.745, 6.214, 5.313], [0.625, 7.116, 6.755], [0.026, 7.412, 14.379], [6.364, 14.111, 1.245], [13.95, 4.372, 9.507], [7.03, 11.956, 3.229], [10.193, 9.926, 11.424], [2.744, 12.331, 0.8], [9.845, 1.292, 14.35], [2.944, 13.807, 9.766], [11.421, 8.924, 0.782], [10.398, 10.418, 2.891], [3.406, 14.536, 6.934], [8.722, 6.513, 11.425], [5.17, 8.881, 7.58], [13.919, 1.656, 4.239], [0.663, 7.223, 10.438], [2.256, 0.414, 0.544], [0.766, 10.601, 11.698], [7.251, 13.171, 7.087], [0.195, 13.503, 6.304], [12.472, 12.739, 5.045], [10.957, 3.534, 2.857], [7.217, 9.81, 9.819], [9.329, 11.409, 13.671], [12.572, 6.725, 12.791], [6.04, 12.555, 11.488], [13.416, 13.27, 13.767], [11.778, 9.243, 5.004], [10.607, 14.498, 7.509], [4.921, 0.848, 13.186], [5.335, 9.98, 1.039], [12.976, 5.86, 3.134], [4.603, 3.085, 4.998], [10.651, 11.992, 9.481], [7.087, 3.706, 10.998], [11.582, 4.242, 6.827], [14.652, 11.697, 8.373], [1.614, 4.765, 4.659], [9.728, 2.777, 10.357], [3.29, 8.806, 14.192], [2.297, 7.372, 2.702], [8.191, 10.954, 5.832], [4.91, 6.836, 11.36], [9.019, 7.56, 7.139], [2.469, 10.349, 8.192], [5.582, 1.385, 10.52], [2.976, 1.181, 3.153], [2.255, 3.706, 14.644]]}}, "structure_relaxed_by_dft": {"cubic_cell_side_angstrom": 14.889, "positions_angstrom": {"As": [[6.496, 1.191, 5.025], [7.687, 8.292, 3.873], [1.018, 3.054, 2.732], [11.785, 13.159, 0.959], [2.315, 6.794, 8.508], [4.795, 12.593, 6.584], [6.087, 7.742, 1.985], [1.729, 5.405, 12.227], [11.099, 6.765, 4.907], [11.533, 0.706, 1.508], [8.09, 4.647, 0.548], [14.86, 3.612, 12.042], [3.215, 4.024, 10.756], [10.087, 14.092, 11.106], [11.149, 6.031, 10.14], [4.508, 7.281, 6.512], [1.211, 0.96, 9.526], [4.286, 9.142, 11.748], [4.729, 3.392, 13.869], [13.371, 10.969, 13.115], [6.542, 10.012, 12.347], [1.893, 2.095, 11.608], [8.196, 13.586, 12.671], [7.191, 6.804, 9.935], [3.667, 8.971, 4.804], [7.544, 1.327, 2.73], [10.558, 1.815, 5.133], [9.6, 7.036, 2.898], [11.786, 2.839, 13.425], [8.66, 4.738, 3.009], [2.126, 4.288, 8.531], [4.932, 13.318, 4.166], [9.725, 4.92, 8.394], [1.488, 9.598, 5.957], [14.032, 9.969, 0.422], [8.922, 0.537, 9.325]], "Te": [[13.647, 1.856, 0.112], [1.931, 13.348, 12.62], [4.844, 3.846, 7.748], [12.765, 1.949, 8.793], [8.329, 2.671, 6.21], [7.802, 7.249, 0.076], [11.481, 8.295, 8.819], [5.677, 3.918, 1.353], [13.945, 13.079, 2.437], [0.626, 2.767, 6.363], [13.929, 0.168, 10.738], [9.479, 14.65, 3.663], [11.284, 5.223, 14.537], [2.676, 12.155, 3.556], [14.631, 8.362, 3.486], [6.8, 6.372, 5.461], [0.448, 7.255, 6.644], [0.13, 7.675, 14.402], [5.996, 14.523, 1.484], [14.155, 4.369, 9.63], [7.097, 12.024, 3.315], [10.26, 9.963, 11.445], [2.703, 12.607, 0.771], [9.83, 1.396, 14.494], [3.042, 13.976, 9.884], [11.613, 8.979, 0.709], [10.644, 10.459, 2.811], [3.84, 0.005, 7.211], [9.077, 6.356, 11.76], [5.224, 9.348, 7.95], [14.069, 1.755, 4.16], [0.916, 7.432, 10.595], [2.055, 0.503, 0.523], [0.784, 10.946, 11.907], [7.288, 13.186, 7.161], [14.702, 13.817, 6.478], [12.614, 12.883, 4.896], [11.02, 3.561, 2.996], [7.621, 9.451, 9.941], [9.395, 11.518, 13.695], [12.936, 6.715, 12.86], [6.07, 12.462, 11.562], [13.456, 13.535, 13.873], [11.872, 9.305, 5.039], [10.777, 14.639, 7.629], [4.972, 0.729, 13.517], [5.437, 10.129, 1.065], [13.141, 5.926, 3.228], [4.679, 3.218, 5.016], [10.675, 12.108, 9.48], [7.437, 3.424, 11.446], [11.705, 4.218, 6.88], [14.538, 11.837, 8.387], [1.652, 4.833, 4.777], [10.045, 2.689, 10.428], [3.477, 9.016, 14.281], [2.435, 7.505, 2.944], [8.142, 10.98, 5.785], [5.196, 6.687, 11.69], [9.171, 7.505, 7.208], [2.233, 10.682, 8.225], [5.818, 1.198, 10.85], [3.064, 1.415, 3.026], [2.277, 3.695, 14.718]]}}, "run_times": ["melt and quench on a learned NEP in LAMMPS, and an anneal on PET-MAD-S 1.6, 6 runs (100 atoms): 702 to 1,044 s each on 4 vCPUs (AMD EPYC, Intel Xeon).", "r²SCAN+rVV10 relaxation in VASP, 6 runs (100 atoms): 787 to 3,357 s each on 16 vCPUs (AMD EPYC, Intel Xeon).", "a step, with no result, 4 runs: 72 to 11,800 s each on 16 vCPUs (AMD EPYC, Intel Xeon).", "r²SCAN+rVV10 elastic constants in VASP, 6 runs (100 atoms): 1,060 to 2,165 s each on 16 vCPUs (AMD EPYC).", "HSE06 levels in VASP, 4 runs (100 atoms): 165 to 274 s each on 16 vCPUs (AMD EPYC, Intel Xeon).", "r²SCAN optical spectrum in VASP, 4 runs (100 atoms): 410 to 844 s each on 16 vCPUs (AMD EPYC, Intel Xeon)."]}